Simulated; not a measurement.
{"formula": "Mg2Zr4Ti", "space_group": "Cmmm", "property": "relaxed structure and formation energy", "method": {"name": "r²SCAN", "program": "dft", "known_error": "On alloys and other crystals with few anions or none in our tests, it missed measured formation enthalpies by 0.05 eV per atom and volumes by 1.5% on average. Its competing phases and elements may have used any of our builds. Put on one zero, their energies agreed within 0.13 meV per atom in nine of ten, but about one magnetic run in fifty ended in another state."}, "notes": ["A learned potential took the relaxation's first steps, and DFT finished it. No distortion of lower symmetry was looked for, except any that an order of spins or orbitals brings, so the crystal may be unstable against one.", "The hull is built from a list of measured and predicted phases of these elements, in the same method. Most of those were relaxed by a learned potential and then loosely by DFT, which in a few left the potential's cell as it was.", "In our tests the cohesive energies of 22 transition metals missed by 0.4 eV per atom on average, and a compound carries its elements' errors in proportion.", "The states at the Fermi level are averaged over about 0.1 eV.", "A label such as Zr1 counts that element's sites, in the structure's order.", "The formation energy is relative to hcp Mg, ω-Zr (lower in r²SCAN than its usual form) and ω-Ti (lower in r²SCAN than its usual form).", "Our list of phases has no other structure of this formula, so none was compared."], "caution": "Some of these results are doubtful; see the notes after them.", "structure": {"cell": {"a": 3.12, "b": 33.15, "c": 3.1}, "sites": [["Mg", "4i", 0, 0.2081, 0], ["Zr", "4i", 0, 0.0643, 0], ["Zr", "4j", 0, 0.3667, 0.5], ["Ti", "2c", 0.5, 0, 0.5]], "relaxed_in": "r²SCAN", "before_relaxation": {"source": "a calculated one from the Alexandria database", "space_group": "Cmmm", "cell": {"a": 3.091, "b": 33.248, "c": 3.088}, "sites": [["Mg", "4i", 0, 0.2083, 0], ["Zr", "4i", 0, 0.0642, 0], ["Zr", "4j", 0, 0.366, 0.5], ["Ti", "2c", 0.5, 0, 0.5]]}}, "values": {"formation_energy_eV_per_atom": 0.082, "energy_above_hull_meV_per_atom": 95, "cohesive_energy_eV_per_atom": 4.33, "band_gap_eV": 0.0, "states_at_fermi_level_per_eV_per_atom": 0.86, "unenhanced_sommerfeld_coefficient_mJ_per_K2_per_mol_of_atoms": 2.02, "density_g_per_cm3": 4.78, "volume_Å3_per_atom": 22.9, "magnetic_order": "antiferromagnetic", "kind_of_order_is_decided_in_this_method": true, "net_moment_μB_per_formula_unit": 0.0, "dimensions_of_bonding": 3, "is_polar": false, "nearest_neighbours_Å": {"Zr–Ti": 3.06, "Mg–Mg": 3.1, "Zr–Zr": 3.1}, "neighbours": {"Mg": "6 Mg (2 at 3.10, 2 at 3.12 and 2 at 3.19 Å) and 4 Zr at 3.31 Å", "Zr1": "4 Ti at 3.06 Å and 8 Zr (2 at 3.10, 2 at 3.12 and 4 at 3.17 Å) [cuboctahedron]", "Zr2": "8 Zr (2 at 3.10, 2 at 3.12 and 4 at 3.17 Å) and 4 Mg at 3.31 Å [cuboctahedron]", "Ti": "8 Zr at 3.06 Å and 4 Ti (2 at 3.10 and 2 at 3.12 Å) [cuboctahedron]"}, "lowest_mixture_of_other_formulas": [{"formula": "MgZr", "space_group": "P4/nmm", "share_of_atoms": 0.571, "formation_energy_eV_per_atom": -0.023, "structure_is_from": "OQMD"}, {"formula": "Zr", "share_of_atoms": 0.286}, {"formula": "Ti", "share_of_atoms": 0.143}], "energy_above_that_mixture_meV_per_atom": 95}, "notes_on_the_results": {"notes": ["DFT often gives a metal weak moments that the real one lacks, so this one's may not be real."]}, "run_times": {"relaxation_and_ground_state": ["The learned potential PET-MAD, first guess at the structure, which DFT may not use (7 atoms): 13 s on 4 vCPUs (AMD EPYC).", "r²SCAN single point, 12 runs (7 atoms): from 9 s (324 k-points, light settings) to 21 s (240 k-points, spin-polarised, light settings) on 4 vCPUs (AMD EPYC), summing to 3.1 min.", "r²SCAN single point, 5 runs (14 atoms, spin-polarised): from 8 s (120 k-points, light settings) to 59 s (432 k-points) on 16 vCPUs (AMD EPYC), summing to 2.0 min.", "r²SCAN relaxation, 3 runs: from 9 s (7 atoms, 240 k-points, 4 steps) to 43 s (14 atoms, 120 k-points, spin-polarised, 5 steps) on 16 vCPUs (AMD EPYC), summing to 61 s.", "r²SCAN single point with band energies (14 atoms, 432 k-points, bands at 210 k-points, spin-polarised): 74 s on 16 vCPUs (AMD EPYC).", "Together these used 82 vCPU-minutes."]}}